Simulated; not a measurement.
{"formula": "Sr2MgZrS5", "space_group": "Cmc2_1", "property": "large polarons", "method": {"name": "r²SCAN, by Fröhlich's model and Feynman's solution of it, from the band masses, the Born charges and the vibrations at Γ", "program": "dft", "known_error": "In our tests on six simple semiconductors and halides, the electrons' coupling lay within 20% of the value that follows from measurements in five (listed by Devreese, arXiv:cond-mat/0004497) and was half of it in CuCl (whose measured phonon we took from memory), and holes, edges of d or f bands and compounds of Pb, Bi or Po weren't tested."}, "notes": ["Masses are in electron masses, at the polar phonons' energy from each band edge, and α is the Fröhlich coupling. The model leaves out short-range forces, which can trap a carrier whatever its α.", "Here k is in the reciprocal vectors of the cell that is given.", "The remaining notes are on the crystal's structure and ground state.", "The gap in r²SCAN is typically 20 to 30% too narrow, by our tests."], "values": {"electron_frohlich_coupling": 2.73, "electron_polaron_binding_meV": 90, "electron_polaron_mass_m_e": 1.6, "hole_frohlich_coupling": 2.75, "hole_polaron_binding_meV": 92, "hole_polaron_mass_m_e": 1.6, "mean_longitudinal_polar_phonon_meV": 32}, "structure": {"cell": {"a": 3.95, "b": 16.83, "c": 12.851}, "sites": [["Sr", "4a", 0, 0.0946, 0], ["Sr", "4a", 0, 0.1305, 0.3636], ["Mg", "4a", 0, 0.4486, 0.219], ["Zr", "4a", 0, 0.2196, 0.6451], ["S", "4a", 0, 0.0668, 0.6127], ["S", "4a", 0, 0.2731, 0.0075], ["S", "4a", 0, 0.3004, 0.2752], ["S", "4a", 0, 0.3667, 0.6712], ["S", "4a", 0, 0.4986, 0.8897]], "relaxed_in": "r²SCAN", "starting_structure": "a calculated one from the Alexandria database"}, "ground_state": {"method": "r²SCAN", "program": "dft", "energy_above_hull_meV_per_atom": 36, "magnetic_order": "none"}, "notes_on_the_results": {"notes": ["ε∞ is 5.60 and ε₀ is 27.6, and 1/ε∞ − 1/ε₀, as a mean over directions, is 0.138. The longitudinal polar modes that screen most lie between 16 and 51 meV. One mean stands for them only roughly.", "Electrons, at the zone-boundary point k = (0, 1, 0): the conductivity mass is 0.64, and α uses ⟨√m⟩² = 0.90. Summed over the polar modes, α is 2.73, and with a mean phonon of 32 meV the length √(ħ/2mω) is 11.5 Å. The polaron is bound by 90.1 meV, and its mass is 1.6. With the band's anisotropy, the coupling is taken to add to the polaron's mass as α = 3.96 would in a round band. By direction and band, the masses run from about 0.27 to 4.0 or more, so one mass stands for them only roughly.", "Holes, at Γ: the conductivity mass is 0.75, and α uses ⟨√m⟩² = 0.90. Summed over the polar modes, α is 2.75, and with a mean phonon of 32 meV the length √(ħ/2mω) is 11.5 Å. The polaron is bound by 92.1 meV, and its mass is 1.6. With the band's anisotropy, the coupling is taken to add to the polaron's mass as α = 3.55 would in a round band. By direction and band, the masses run from about 0.34 to 1.7 or more, so one mass stands for them only roughly."]}, "run_times": {"this_property": ["r²SCAN DFPT Γ-point phonons, permittivity and Born charges with their ground state (18 atoms, 81 k-points, further k-points of its own for the field's response): 2.0 min on 16 vCPUs (AMD EPYC).", "r²SCAN single point with band energies, 2 runs (18 atoms, 24 k-points, bands at 56 k-points): 14 to 15 s each on 16 vCPUs (AMD EPYC).", "Together these used 41 vCPU-minutes."]}}